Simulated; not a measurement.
{"formula": "Mg5Zn2In4", "space_group": "Pbam", "property": "relaxed structure and formation energy", "method": {"name": "r²SCAN", "program": "dft", "known_error": "On alloys and other crystals with few anions or none in our tests, it missed measured formation enthalpies by 0.05 eV per atom and volumes by 1.5% on average. Its competing phases and elements may have used any of our builds. Put on one zero, their energies agreed within 0.13 meV per atom in nine of ten, but about one magnetic run in fifty ended in another state."}, "notes": ["A learned potential took the relaxation's first steps, and DFT finished it. No distortion of lower symmetry was looked for, except any that an order of spins or orbitals brings, so the crystal may be unstable against one.", "The hull is built from a list of measured and predicted phases of these elements, in the same method. Most of those were relaxed by a learned potential and then loosely by DFT, which in a few left the potential's cell as it was.", "The states at the Fermi level are averaged over about 0.1 eV.", "A label such as Mg1 counts that element's sites, in the structure's order.", "The formation energy is relative to hcp Mg, hcp Zn and tetragonal In.", "Our list of phases has no other structure of this formula, so none was compared."], "structure": {"cell": {"a": 8.198, "b": 17.15, "c": 3.305}, "sites": [["Mg", "2a", 0, 0, 0], ["Mg", "4g", 0.1308, 0.4214, 0], ["Mg", "4g", 0.2249, 0.226, 0], ["Zn", "4h", 0.0044, 0.3049, 0.5], ["In", "4h", 0.0763, 0.8525, 0.5], ["In", "4h", 0.209, 0.5693, 0.5]], "relaxed_in": "r²SCAN", "before_relaxation": {"source": "a calculated one from the Alexandria database", "space_group": "Pbam", "cell": {"a": 8.175, "b": 17.662, "c": 3.309}, "sites": [["Mg", "2a", 0, 0, 0], ["Mg", "4g", 0.1276, 0.4235, 0], ["Mg", "4g", 0.2236, 0.2217, 0], ["Zn", "4h", 0.01, 0.3055, 0.5], ["In", "4h", 0.0839, 0.8517, 0.5], ["In", "4h", 0.2114, 0.5685, 0.5]]}}, "values": {"formation_energy_eV_per_atom": -0.099, "energy_above_hull_meV_per_atom": 45, "cohesive_energy_eV_per_atom": 2.02, "band_gap_eV": 0.0, "states_at_fermi_level_per_eV_per_atom": 0.36, "unenhanced_sommerfeld_coefficient_mJ_per_K2_per_mol_of_atoms": 0.84, "density_g_per_cm3": 5.09, "volume_Å3_per_atom": 21.12, "magnetic_order": "none", "dimensions_of_bonding": 3, "is_polar": false, "nearest_neighbours_Å": {"Zn–In": 2.78, "Mg–Zn": 2.79, "Mg–In": 3.09}, "neighbours": {"Mg1": "8 In (4 at 3.09 and 4 at 3.14 Å) and 4 Mg (2 at 3.30 and 2 at 3.31 Å) [cuboctahedron]", "Mg2": "2 Zn at 2.79 Å (73° apart), 6 In (2 at 3.09, 2 at 3.15 and 2 at 3.24 Å) and 5 Mg at 3.30 to 3.45 Å", "Mg3": "4 Zn (2 at 2.80 and 2 at 2.87 Å), 6 In (2 at 3.18, 2 at 3.20 and 2 at 3.26 Å) and 2 Mg at 3.30 Å", "Zn": "2 In at 2.78 Å, 6 Mg (2 at 2.79, 2 at 2.80 and 2 at 2.87 Å) and 2 Zn at 3.30 Å", "In1": "1 Zn at 2.78 Å, 8 Mg at 3.09 to 3.26 Å and 3 In at 3.30 Å", "In2": "1 Zn at 2.78 Å, 8 Mg at 3.09 to 3.24 Å and 3 In at 3.30 Å [anticuboctahedron]"}, "lowest_mixture_of_other_formulas": [{"formula": "MgIn", "space_group": "P4/mmm", "share_of_atoms": 0.727, "formation_energy_eV_per_atom": -0.136, "structure_is_from": "the Materials Project"}, {"formula": "MgZn2", "space_group": "P6_3/mmc", "share_of_atoms": 0.273, "formation_energy_eV_per_atom": -0.165, "structure_is_from": "the Materials Project"}], "energy_above_that_mixture_meV_per_atom": 45}, "notes_on_the_results": {"notes": ["No moments survive from a start with parallel spins."]}, "run_times": {"relaxation_and_ground_state": ["The learned potential PET-MAD, first guess at the structure, which DFT may not use (22 atoms): 22 s on 4 vCPUs (AMD EPYC).", "r²SCAN single point, 2 runs (22 atoms): 37 s (72 k-points, light settings) and 47 s (20 k-points, spin-polarised) on 4 vCPUs (Intel Xeon).", "r²SCAN single point, 2 runs (22 atoms): 29 s (192 k-points) and 29 s (72 k-points, spin-polarised, light settings) on 16 vCPUs (Intel Xeon).", "r²SCAN relaxation (22 atoms, 96 k-points, 5 steps): 17 s on 16 vCPUs (AMD EPYC).", "r²SCAN single point with band energies (22 atoms, 96 k-points, bands at 126 k-points): 55 s on 16 vCPUs (Intel Xeon).", "Together these used 42 vCPU-minutes."]}}